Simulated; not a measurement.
{"property": "binding energies and charge levels of a defect pair", "host": "zinc-blende CdTe", "formula": "CdTe", "space_group": "F-43m", "defect": "Ag on a site of Cd next to Na on a site of Cd", "symbol": "Ag_Cd–Na_Cd", "method": "The defects' values and the gaps are calculated by DFT, and not measured. The main ones are the hybrid HSE06's, with r²SCAN's beside them where those were obtained. The program is the DFT code (and for some runs version 0.2.0), a plane-wave PAW code, at 420 eV, with one mean-value k-point in each supercell. In every functional the cell is held at r²SCAN's lattice, and the host's sites and the distances between them are r²SCAN's. At each charge r²SCAN relaxed many starts in the small cell (sites, bonds made or broken, spins and random moves), and the best of those in the main cell. HSE06 then relaxed the best few at the charges that might be stable, with further starts where a carrier might settle on one atom. Charged cells have Kumagai and Oba's correction (Phys. Rev. B 89, 195205), by our own code, with the static permittivity. Band edges are the perfect crystal's in the same functional, a hybrid's from a coarse mesh plus r²SCAN's change to a fine one, and they aren't shifted to the measured gap. As a check of the size, r²SCAN's lowest structures were relaxed again in the large cell. There is no spin–orbit coupling, dispersion term or vibrational energy. Each run's spin is collinear and fixed. Open shells with no net spin were tried only on dangling bonds in a covalent crystal, or where some moments had turned over by themselves. Holes on separate anions were mostly tried only with parallel spins, so their net spin is undecided.", "known_error": "Against 60 measured levels of pairs, most of them in Si and none a deep one in an oxide, this method's HSE06 missed by 0.09 eV on average and by at most 0.42, so close levels or spins may be in the wrong order, and 14 of the 60 came out metastable or at or beyond a band's edge. Against 18 measured binding energies HSE06 missed by 0.21 eV on average and by at most 0.74, nearly always binding too strongly. Other functionals' values weren't checked against measurements. Levels in wide-gap oxides and nitrides are probably less sure, since they move with the share of exact exchange. The large cell moved about 95% of r²SCAN's levels and bindings by 0.09 eV or less, though it tends to move a layered host's further. Searching 61 defects again, with three times the random moves, found a lower state in HSE06 for 5 of them, by 0.2 to 0.5 eV, and at 7 of 183 stable charges.", "definitions": "The two parts are nearest neighbours of their kinds of site, and an interstitial lies beside its partner or on an atom beside it. A binding energy is the separate parts' energy less the pair's, so it's positive where they attract. At a fixed charge the parts share it in the cheapest way that their counted states allow, which may leave a hole (h⁺) or an electron (e⁻) to the crystal. At a given Fermi level each has its own stable charge, and electrons come and go at that level. A neutral defect is the lowest of its neutral state and its charged ones with their carriers given to the crystal, at the band's edge or self-trapped. Each charge has the lowest sites, shape and spin that were found for it, so a level may join states on unlike sites. Levels are thermodynamic. Stable charges, structures and unlabelled values are HSE06's. A level at or just beyond an edge is of a localised state, and may lie inside the real gap, above all where HSE06's is too narrow. Another functional's values are for the same charges, from its own valence band, and may lie outside its own gap. They're left out where no such state was obtained in it, or its lowest isn't counted. A state isn't counted if a carrier has over 30% of its weight spread on the far half of the atoms, so shallow, hydrogen-like levels are missing, and such a donor or acceptor shows as charged across the gap. Nor is one in which the host breaks down at an extreme charge, by joining its anions with more holes than the parts bring or by further atoms leaving their sites, though most that have a milder charge's shape do count, as do most pairs with v_O at +2. Such states weren't searched in full. A state's energy is its cell's less the perfect cell's, with its electrons exchanged at the valence band's top and no reservoir for its atoms. Its nearest atoms are in Å from its middle. An atom's moment is the spin in its share of the cell, which can be a neighbour's dangling bond's. A small v is a vacancy.", "notes_with_values_in_HSE06_unless_they_name_another_method": ["Some of these results are doubtful; see the notes after them."], "band_gap_eV": {"HSE06": 1.51, "r2SCAN": 1.17}, "binding_energies": {"at_fixed_charge": [{"reaction": "Ag_Cd(0) + Na_Cd(-1) + h⁺ → Ag_Cd–Na_Cd(0)", "binding_eV": {"HSE06": 0.77}}, {"reaction": "Ag_Cd(-1) + Na_Cd(-1) → Ag_Cd–Na_Cd(-2)", "binding_eV": {"HSE06": -0.32, "r2SCAN": -0.32, "r2SCAN_in_the_large_cell": -0.32}}], "by_fermi_level_in_HSE06": [{"fermi_level": "the valence band's top", "reaction": "Ag_Cd(0) + Na_Cd(-1) → Ag_Cd–Na_Cd(0) + e⁻", "binding_eV": {"HSE06": 0.77}}, {"fermi_level": "mid-gap", "reaction": "Ag_Cd(-1) + Na_Cd(-1) → Ag_Cd–Na_Cd(-2)", "binding_eV": {"HSE06": -0.32}}, {"fermi_level": "the conduction band's bottom", "reaction": "Ag_Cd(-1) + Na_Cd(-1) → Ag_Cd–Na_Cd(-2)", "binding_eV": {"HSE06": -0.32}}], "between_neutral_defects_in_HSE06": {"binding_eV": {"HSE06": 0.77}, "with_their_carriers_in_the_crystal": ["Na_Cd(-1)"]}}, "stable_charges_in_HSE06": [0, -2], "charge_transition_levels": [{"transition": "(0/-2)", "above_valence_band_eV": {"HSE06": 0.63, "r2SCAN": 0.34, "r2SCAN_in_the_large_cell": 0.35}, "below_conduction_band_in_HSE06_eV": 0.89}], "levels_of_metastable_charges_between": [{"transition": "(0/-1)", "above_valence_band_eV": {"HSE06": 0.66, "r2SCAN": 0.21, "r2SCAN_in_the_large_cell": 0.22}, "below_conduction_band_in_HSE06_eV": 0.85}, {"transition": "(-1/-2)", "above_valence_band_eV": {"HSE06": 0.59, "r2SCAN": 0.48, "r2SCAN_in_the_large_cell": 0.47}, "below_conduction_band_in_HSE06_eV": 0.92}], "parts_alone": {"Ag_Cd": {"stable_charges_in_HSE06": [0, -1], "charge_transition_levels": [{"transition": "(0/-1)", "above_valence_band_eV": {"HSE06": 0.16}, "below_conduction_band_in_HSE06_eV": 1.35}]}, "Na_Cd": {"stable_charges_in_HSE06": [-1], "charge_transition_levels": []}}, "states": [{"method": "HSE06", "charge": 2, "stable_for_fermi_levels_eV": null, "net_spin_μB": 0, "structure": "One Te lies between the sites, with 1 Te at 2.77 Å, 2 Cd at 2.89 to 2.91 Å and 1 Na at 3.04 Å. One Ag lies on a 4-fold site of Cd, with 4 Te at 2.72 to 2.91 Å. One Na lies on a 4-fold site of Cd, with 4 Te at 2.93 to 3.04 Å. A 4-fold site of Te is empty, 1.04 Å from the Te, 5.43 Å from the Ag and 2.95 Å from the Na. Of the host's other atoms, these have drawn apart: Cd–Te from 2.84 to 4.39 Å.", "energy_eV": {"HSE06": 7438.693}, "of_which_Kumagai_Oba_correction_eV": 0.206}, {"method": "HSE06", "charge": 1, "stable_for_fermi_levels_eV": null, "net_spin_μB": 1, "structure": "One Te lies between the sites, with 1 Te at 2.78 Å, 2 Cd at 2.89 to 2.91 Å and 1 Na at 3.03 Å. One Ag lies on a 4-fold site of Cd, with 4 Te at 2.77 to 2.86 Å. One Na lies on a 4-fold site of Cd, with 4 Te at 2.93 to 3.03 Å. A 4-fold site of Te is empty, 1.06 Å from the Te, 5.41 Å from the Ag and 2.95 Å from the Na. Of the host's other atoms, these have drawn apart: Cd–Te from 2.84 to 4.36 Å. Its largest moments, in μB, are 0.46 on Te, 0.13 on Te and 0.10 on Ag.", "energy_eV": {"HSE06": 7438.41}, "of_which_Kumagai_Oba_correction_eV": 0.044}, {"method": "HSE06", "charge": 0, "stable_for_fermi_levels_eV": [0.0, 0.63], "net_spin_μB": 0, "structure": "One Ag lies 0.71 Å from a 4-fold site of Cd, with 3 Te at 2.71 to 2.75 Å and 1 Na at 3.19 Å. One Na lies between the sites, with 6 Te at 3.10 to 3.75 Å, 1 Ag at 3.19 Å and 2 Cd at 3.37 Å. A 4-fold site of Cd is empty, 5.23 Å from the Ag and 2.38 Å from the Na. Those two atoms are 3.19 Å apart. Of the host's other atoms, these have drawn together: Te–Te from 4.64 to 2.77 Å. Of the host's other atoms, these have drawn apart: Cd–Te from 2.84 to 4.33 Å.", "energy_eV": {"HSE06": 7437.753}, "of_which_Kumagai_Oba_correction_eV": 0, "nearest_atoms": ["Ag -0.09 -1.96 1.96", "Na 0.60 0.24 -0.24", "Te -2.23 2.68 -2.68", "Te -2.42 0.73 -0.73", "Te -2.17 -3.20 3.20", "Te 1.17 0.18 3.13", "Te 1.17 -3.13 -0.18", "Te 1.11 3.30 -0.12", "Te 1.11 0.12 -3.30", "Cd 2.87 1.94 1.60", "Cd 2.87 -1.60 -1.94", "Te 4.35 0.09 -0.09", "Cd -0.08 5.34 -5.34"], "next_state_found": {"method": "HSE06", "higher_by_eV": {"HSE06": 0.17}, "net_spin_μB": 0, "structure": "One Te lies between the sites, with 1 Te at 2.79 Å, 2 Cd at 2.94 Å, 1 Ag at 2.99 Å and 1 Na at 3.31 Å. One Na lies 0.57 Å from a 4-fold site of Cd, with 4 Te at 2.98 to 3.31 Å. One Ag lies 0.62 Å from a 4-fold site of Cd, with 4 Te at 2.69 to 2.99 Å. A 4-fold site of Te is empty, 1.01 Å from the Te, 2.34 Å from the Na and 3.19 Å from the Ag. Of the host's other atoms, these have drawn apart: Cd–Te from 2.84 to 4.42 Å."}}, {"method": "HSE06", "charge": -1, "stable_for_fermi_levels_eV": null, "net_spin_μB": 1, "structure": "One Na lies on a 4-fold site of Cd, with 4 Te at 2.96 to 3.05 Å. One Ag lies on a 4-fold site of Cd, with 4 Te at 2.77 to 2.79 Å. Those two atoms are 4.47 Å apart. Its largest moments, in μB, are 0.41 on Te and 0.21 on Te.", "energy_eV": {"HSE06": 7438.417}, "of_which_Kumagai_Oba_correction_eV": 0.133}, {"method": "HSE06", "charge": -2, "stable_for_fermi_levels_eV": [0.63, 1.51], "net_spin_μB": 0, "structure": "One Na lies on a 4-fold site of Cd, with 4 Te at 2.93 to 2.97 Å. One Ag lies on a 4-fold site of Cd, with 4 Te at 2.76 to 2.81 Å. Those two atoms are 4.61 Å apart.", "energy_eV": {"HSE06": 7439.008}, "of_which_Kumagai_Oba_correction_eV": 0.451, "nearest_atoms": ["Na -1.63 1.63 0.01", "Ag 1.63 -1.63 -0.01", "Te 0.07 -0.07 -1.67", "Te 3.26 -3.26 -1.61", "Te 3.23 0.00 1.64", "Te 0.00 -3.23 1.64", "Te 0.06 3.36 1.73", "Te -3.36 -0.05 1.73", "Te -3.36 3.36 -1.68"]}], "search": {"charges_tried": [-4, -3, -2, -1, 0, 1, 2, 3, 4], "r2SCAN_relaxations_in_the_small_cell": 343, "r2SCAN_relaxations_in_the_main_cell": 35, "HSE06_relaxations": 24}, "host_crystal": {"lattice": "relaxed in r²SCAN", "primitive_cell_Å": ["3.2787 -3.2787 0.0000", "-3.2787 0.0000 -3.2787", "3.2787 3.2787 0.0000"], "atoms_Å": ["Cd 0.0000 0.0000 0.0000", "Te 1.6394 -1.6394 -1.6393"], "static_permittivity_in_r2SCAN_xx_yy_zz": [10.7, 10.7, 10.7], "supercells": {"small": {"atoms": 64, "nearest_image_Å": 13.1}, "main": {"atoms": 216, "nearest_image_Å": 19.7, "matrix": [[-3, -6, -3], [-3, 0, 3], [-3, 0, -3]], "k_point": [0.23, -0.23, -0.25]}, "large": {"atoms": 304, "nearest_image_Å": 24.1}}}, "notes_on_the_results": {"notes_with_values_in_HSE06_unless_they_name_another_method": ["For Ag_Cd–Na_Cd(+1), 4 of 5 relaxations in HSE06 gave no result, so a lower state may be missing.", "For Na_Cd(0), 2 of 3 relaxations in HSE06 gave no result, so a lower state may be missing."]}, "run_times": ["search of many r²SCAN relaxations, four at a time, in the small cell, 13 runs (64 atoms): 1,570 to 4,799 s each on 16 vCPUs (AMD EPYC).", "r²SCAN relaxation, in the main cell, 36 runs: 7 to 34 s each on one H100.", "HSE06 band edges, in the primitive cell (2 atoms): 16 s on 32 vCPUs (AMD EPYC).", "r²SCAN band edges, in the primitive cell, 2 runs (2 atoms): 8 to 29 s each on 32 vCPUs (AMD EPYC).", "HSE06 relaxation, in the main cell, 21 runs: 29 to 201 s each on one H100.", "HSE06 relaxation, in the main cell, which ended unfinished, 4 runs: 266 to 372 s each on 16 vCPUs (AMD EPYC).", "HSE06 run in the DFT code that was repeated with more memory, which ended unfinished, 4 runs: 2,022 to 5,430 s each on 60 vCPUs (Intel Xeon).", "r²SCAN relaxation, in the large cell, 4 runs: 12 to 31 s each on one H100."]}